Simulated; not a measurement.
{"formula": "Rb2CuCl7", "space_group": "I4/mmm", "property": "spin–orbit splittings at the band edges", "method": {"name": "r²SCAN with spin–orbit coupling", "program": "dft", "known_error": "In our tests on 11 semiconductors with no atom heavier than tellurium, r²SCAN's split-off energies were typically 5% under the measured ones (in Carrier and Wei, arXiv:cond-mat/0403409), while its gaps are usually too narrow, and its spin splittings have had only one test against measurement (Sakano et al., arXiv:1205.3005)."}, "notes": ["The bands, and so the gap, were made self-consistent with spin–orbit coupling, with no atom moved.", "The crystal has an inversion, which with time reversal keeps every level twofold, so no band's spins are split.", "Coordinates of k are in the reciprocal axes of the conventional cell.", "The remaining notes are on the crystal's structure and ground state.", "DFT overbinds the Cl₃⁻ ion. In our test of the free ion, Cl⁻ and Cl₂ bind by 1.07 eV in CCSD(T), but by 1.50 in r²SCAN and 1.29 in HSE06. So a crystal that holds it can seem more stable than it is, by about that difference for each ion. In our tests on three salts of Br₃⁻ and I₃⁻, which are measured from the solid halogens, r²SCAN and HSE06 differed by under 0.1 eV, against 0.6 to 0.7 for those of F₃⁻.", "r²SCAN+rVV10 puts Cu's and Ag's filled d levels too high, so such a compound's gap is typically 1 to 2 eV too narrow, and can close."], "caution": "The crystal's structure or ground state is in some doubt; see the notes after the results.", "values": {"r²SCAN_gap_without_the_coupling_eV": 0.94, "r²SCAN_gap_with_the_coupling_eV": 0.92, "valence_top_at": "zone-boundary point k = (0.5, 0.5, 0.5)", "conduction_bottom_at": "zone-boundary point k = (0.5, 0.5, 0.5)", "valence_spin_splitting_meV": 0, "valence_spin_splitting_coefficient_α_eV_Å": 0, "conduction_spin_splitting_meV": 0, "conduction_spin_splitting_coefficient_α_eV_Å": 0}, "structure": {"cell": {"a": 7.305, "c": 10.156}, "sites": [["Rb", "4d", 0, 0.5, 0.25], ["Cu", "2a", 0, 0, 0], ["Cl", "2b", 0, 0, 0.5], ["Cl", "4e", 0, 0, 0.2756], ["Cl", "8h", 0.2109, 0.2109, 0]], "relaxed_in": "r²SCAN+rVV10", "starting_structure": "a calculated one from the Alexandria database"}, "ground_state": {"method": "r²SCAN+rVV10", "program": "dft", "energy_above_hull_meV_per_atom": 21, "magnetic_order": "none"}, "notes_on_the_results": {"notes": ["Without the coupling, neither edge is a threefold level that lies clear of the other bands, so no split-off energy is given.", "The remaining notes are on the crystal's structure and ground state.", "Another structure of this formula, one built by analogy with a form of Rb₂AgCl₇, in space group C2/m, lies 5 meV per atom below the crystal."]}, "run_times": {"this_property": ["r²SCAN single point, 2 runs (10 atoms): 12 s (75 k-points) and 18 s (5×5×5 k-mesh) on 4 vCPUs (Intel Xeon).", "r²SCAN single point with band energies, 6 runs (10 atoms, 75 k-points): from 13 s (bands at 11 k-points) to 20 s (bands at 39 k-points) on 4 vCPUs (Intel Xeon), summing to 95 s.", "r²SCAN+SOC single point with band energies (10 atoms, 75 k-points, with a search for the band edges over many further k-points): 11 s on 16 vCPUs (Intel Xeon).", "Together these used 11 vCPU-minutes."]}}